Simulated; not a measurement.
{"formula": "Ba4Sb6O19", "space_group": "I23", "property": "point defect", "of": {"defect": "Mo on Sb's site"}, "method": {"name": "HSE06 supercell at one k-point, with the atoms held where r²SCAN left them after a search in PBEsol, and corrected for its size", "program": "VASP 6.6.1, with our DFT code for the band gap and the permittivities, and pydefect 0.10.1 for the correction", "known_error": "Twenty donors' levels were 0.13 eV from measured ones on average, but the eight deeper than 0.1 eV were 0.3 off and the worst 1.2."}, "notes": ["Where Mo has a partly filled d or f shell, its levels are less sure, since its structures and spins are r²SCAN's, and a hybrid too can misplace such a shell.", "Only the nearest neighbours are listed, so longer bonds may be left out.", "The remaining notes are on the crystal's structure and ground state.", "The gap in r²SCAN is typically 20 to 30% too narrow, by our tests."], "caution": "Some of these results are doubtful; see the notes after them.", "values": {"host_band_gap_eV": 2.78, "stable_charges": [1, 0], "transition_levels": [{"charges": "+1/0", "above_valence_band_eV": 1.41, "below_conduction_band_eV": 1.37}]}, "structure": {"cell": {"a": 9.558}, "sites": [["Ba", "8c", 0.1518, 0.1518, 0.1518], ["Sb", "12e", 0.1596, 0.5, 0], ["O", "2a", 0, 0, 0], ["O", "12d", 0.363, 0, 0], ["O", "24f", 0.0179, 0.2907, 0.6575]], "relaxed_in": "r²SCAN", "starting_structure": "a calculated one from the Alexandria database"}, "ground_state": {"method": "r²SCAN", "program": "our DFT code", "energy_above_hull_meV_per_atom": 0, "magnetic_order": "none"}, "notes_on_the_results": {"notes": ["Charges from +1 to −1 were calculated, in a supercell of 58 atoms whose images lie 9.6 Å apart. There, at one k-point, VASP relaxed nine defect structures with PBEsol, and then, with r²SCAN, the best at each charge that the defect held. A relaxation stops, often at its first step in the second functional, once it is predicted to gain under 4 meV more in the first or 8 meV in the second, and that gain is counted. One that runs out of steps may have up to 50 meV left. The size correction (after Kumagai and Oba) uses a static permittivity of 10.2.", "VASP then ran HSE06 on three of the defect's structures and on the perfect cell, with the atoms held. Those are the states that were stable in r²SCAN or might become so, and the hybrid hasn't tested any other charge. The valence-band top is the perfect cell's highest level, moved by r²SCAN's step from its k-point to the true top, and the gap of 2.8 eV is HSE06's by our DFT code. These values leave out spin–orbit coupling, which narrows the ground state's gap by 0.02 eV.", "As the Fermi level rises through the gap, the defect's charge goes from +1 to 0. (+1/0) lies 1.41 eV above the valence-band top and 1.37 eV below the conduction-band bottom. No negative state was found to be stable in the gap (though the crossing (0/−1) lies only 0.43 eV inside the conduction band).", "Counting from the valence-band top, the study from r²SCAN's energies, in the same gap, has (+1/0) at 1.65 eV.", "At a charge of +1, it has 6 O at 1.85 to 1.97 Å, where Sb had 6 O at 1.97 to 2.01 Å. At a charge of 0, with one unpaired electron and 81% of the atoms' spin on one Mo, it has 6 O at 1.95 to 1.99 Å, where Sb had 6 O at 1.97 to 2.01 Å.", "At a charge of −1, HSE06 leaves a force of 1.1 eV/Å, net of any in the perfect cell, on an atom of a localised state that misses being stable by 0.43 eV, so that state might gain up to some tenths of an eV by relaxing.", "HSE06 often makes so wide a gap too narrow, by a few tenths of an eV or, in the widest, by over 2 eV, so levels may lie further from one edge or both than is given, and one just inside the true gap may be missed."]}, "run_times": {"this_property": ["Our DFT code, HSE06 single point (29 atoms, 3×3×3 k-mesh): 60 s on 16 vCPUs (Intel Xeon).", "Our DFT code, r²SCAN single point with band energies (29 atoms, 4×4×4 k-mesh, bands at 4 k-points): 27 s on 4 vCPUs (Intel Xeon).", "Our DFT code, r²SCAN DFPT Γ-point phonons, permittivity and Born charges with their ground state (29 atoms, 32 k-points, 32-point k-mesh for the field's response in a reduced basis): 14 min on 16 vCPUs (Intel Xeon).", "pydefect, finite-size charge corrections, 11 runs: 2 to 3 s each on 4 vCPUs (AMD EPYC), summing to 32 s.", "Its runs, timed or not, include those on the perfect crystal, and the semilocal search for the defect's structures."]}}